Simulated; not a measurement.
{"formula": "NaZnAsO4", "space_group": "P6_3", "property": "orbital make-up of the electronic states", "method": {"name": "r²SCAN, with Löwdin's projections of the states", "program": "our DFT code", "known_error": "In our tests on 61 crystals, our DFT code and VASP agreed within 0.05 eV on a centre and 1 point on a share nine times in ten, but another choice of orbitals often changes a share by 10 to 60% of itself, and typically moves a centre by 0.1 eV, or by 0.3 for an early metal's d and 0.7 for a metal's p."}, "notes": ["Our DFT code projects the states on free atoms' orbitals, made orthogonal by Löwdin's method, and our own script averages over energy, so counts and shares are approximate.", "A shell's centre is the mean energy of the middle 80% of its filled states, over all its element's atoms, and its marks are the means around their 10% and 90% points. Its count includes its share of the bonds, so a formally empty shell has one too.", "What a shell has below the lowest energy that is counted, as in the 2s bands of N, O and F, is left out, so its count can be short.", "In our tests against measurement (in arXiv:1505.05245 and arXiv:2007.11150), r²SCAN put the d states of Zn and Cd 1.6 to 3.2 eV too high.", "Energies are from the valence-band top, and states are counted down to −12 eV, or −17 for Zn 3d and As 4s. A shell may have gaps between its marks, so its centre is a mean and needn't be a level. Weight in a distant band can pull a mark far out, and the centre too.", "The shares of the highest filled and the lowest empty state are means over any states that are degenerate with them. Those within 0.3 eV can differ, since a flatter band nearby can outweigh that state.", "The remaining notes are on the crystal's structure and ground state.", "The gap in r²SCAN is typically 20 to 30% too narrow, by our tests."], "caution": "Some of these results are doubtful; see the notes after them.", "structure": {"cell": {"a": 8.976, "c": 8.203}, "sites": [["Na", "2a", 0, 0, 0], ["Na", "2b", "1/3", "2/3", 0.0115], ["Na", "2b", "1/3", "2/3", 0.4269], ["Zn", "6c", 0.0154, 0.3392, 0.3057], ["As", "6c", 0.028, 0.3417, 0.6991], ["O", "6c", 0.0996, 0.5703, 0.2212], ["O", "6c", 0.0969, 0.8749, 0.2058], ["O", "6c", 0.1317, 0.3957, 0.5186], ["O", "6c", 0.1836, 0.412, 0.8439]], "relaxed_in": "r²SCAN", "starting_structure": "a calculated one from the Materials Project"}, "values": {"filled_shells": {"Zn 3d": {"electrons_per_atom": 9.9, "centre_eV": -3.79, "lower_mark_eV": -5.1, "upper_mark_eV": -1.4}, "As 4s": {"electrons_per_atom": 0.5, "centre_eV": -8.22, "lower_mark_eV": -8.3, "upper_mark_eV": -6.6}, "As 4p": {"electrons_per_atom": 1.2, "centre_eV": -4.41, "lower_mark_eV": -5.5, "upper_mark_eV": -2.2}, "O 2p": {"electrons_per_atom": 5.1, "centre_eV": -2.16, "lower_mark_eV": -5.7, "upper_mark_eV": -0.3}}, "shares_within_0.3_eV_of_the_valence_band_top_percent": {"O 2p": 89, "Zn 3d": 10, "the rest": 1}, "shares_within_0.3_eV_of_the_conduction_band_bottom_percent": {"O 2p": 13, "As 4s": 10, "the rest": 76}, "shares_of_the_highest_filled_state_percent": {"O 2p": 89, "Zn 3d": 10, "the rest": 1}, "shares_of_the_lowest_empty_state_percent": {"O 2p": 11, "As 4s": 10, "the rest": 79}}, "ground_state": {"method": "r²SCAN", "program": "our DFT code", "energy_above_hull_meV_per_atom": 0, "magnetic_order": "none"}, "notes_on_the_results": {"notes": ["The rest of the states lies in shells that aren't named, such as most elements' outer s, or in no orbital, as between the atoms. At the conduction-band bottom it is so large that the named shells are a poor description. Most metals' empty p shells aren't projected on, so their neighbours' counts and shares take in part of that weight.", "The remaining notes are on the crystal's structure and ground state.", "The crystal's relaxation moved far from the starting structure."]}, "run_times": {"this_property": ["Our DFT code, r²SCAN single point with density of states (42 atoms, 48 k-points, 7×7×7 k-mesh for the density of states): 86 s on 16 vCPUs (AMD EPYC)."]}}